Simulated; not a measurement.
{"formula": "PuC10O2N2H10Cl4", "space_group": "P-1", "property": "Bader charges", "method": {"name": "r²SCAN+rVV10, with Bader's analysis of the density", "program": "our DFT code", "known_error": "In our tests on over 100 crystals, our DFT code's and VASP's mean charges of an element differed by 0.01 e in the median, and by about 0.3 e at most, in perchlorates, where our DFT code's match a calculation with all the electrons."}, "notes": ["Sites are numbered by element in the order of the structure's list, and are given only where an element's atoms differ by 0.05 e or more.", "A Bader charge is not an oxidation state: in a salt it's usually smaller, and in an alloy it also counts how the atoms share the space.", "Our own script averages the atoms' charges, and gives any maximum of the density on a bond between two like atoms of a non-metal or metalloid to those atoms.", "The values leave out spin–orbit coupling.", "The remaining notes are on the crystal's structure and ground state.", "A partly filled 5f shell has several states in r²SCAN, and a calculation can end in one that is up to 0.1 eV per atom above the lowest, with another gap and another ranking of the magnetic orders.", "r²SCAN puts the filled 5f levels of plutonium too high and the empty ones too low, so the real gap may be much wider than r²SCAN's.", "With spin–orbit coupling a gap in r²SCAN+rVV10 is usually too narrow, so it needn't be nearer the real one than the gap without.", "r²SCAN+rVV10 can choose the wrong magnetic order, or give one to a crystal that really has none."], "caution": "The crystal's structure or ground state is in some doubt; see the notes after the results.", "structure": {"cell": {"a": 5.352, "b": 8.594, "c": 8.769, "alpha": 71.17, "beta": 71.49, "gamma": 86.93}, "sites": [["N", "2i", 0.3716, 0.2855, 0.2548], ["H", "2i", 0.1349, 0.4707, 0.1729], ["H", "2i", 0.2118, 0.6314, 0.3435], ["H", "2i", 0.2938, 0.7549, 0.4769], ["H", "2i", 0.336, 0.2251, 0.1798], ["H", "2i", 0.3882, 0.895, 0.659], ["Pu", "1a", 0, 0, 0], ["C", "2i", 0.2565, 0.428, 0.2547], ["C", "2i", 0.3023, 0.5145, 0.3515], ["C", "2i", 0.4199, 0.6972, 0.5521], ["C", "2i", 0.4696, 0.4537, 0.4498], ["C", "2i", 0.4716, 0.7793, 0.651], ["O", "2i", 0.3227, 0.9452, 0.9244], ["Cl", "2i", 0.0228, 0.9299, 0.3146], ["Cl", "2i", 0.1538, 0.3075, 0.9467]], "relaxed_in": "r²SCAN+rVV10", "starting_structure": "a measured one from the Crystallography Open Database"}, "values": {"mean_charges_e": {"N": -1.35, "H": 0.23, "Pu": 2.59, "C": 0.21, "O": -0.78, "Cl": -0.67}, "charges_of_unlike_sites_e": {"H1": 0.18, "H2": 0.13, "H3": 0.14, "H4": 0.51, "H5": 0.17, "C1": 0.48, "C2": 0.03, "C3": 0.02, "C4": 0.02, "C5": 0.5}, "mean_basin_volumes_Å3": {"N": 13.9, "H": 4.7, "Pu": 15.7, "C": 10.4, "O": 16.8, "Cl": 33.0}}, "ground_state": {"method": "r²SCAN+rVV10", "program": "our DFT code", "energy_above_hull_meV_per_atom": 239, "magnetic_order": "ferromagnetic", "kind_of_order_is_decided_in_this_method": false}, "notes_on_the_results": {"notes": ["The remaining notes are on the crystal's structure and ground state.", "The ground state's moments on plutonium are the spins alone, without the orbital moments that spin–orbit coupling brings. The real moments on plutonium, and their order, may be quite different, or they may vanish.", "The magnetic order is undecided, since the lowest states are too close to rank with confidence."]}, "run_times": {"this_property": ["Our DFT code, r²SCAN+rVV10 single point with Bader charges (29 atoms, 128 k-points, spin-polarised): 64 s on 16 vCPUs (AMD EPYC)."]}}